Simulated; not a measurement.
{"property": "energy of a planar fault", "host": "InAs", "host_structure": "zinc-blende", "fault": "intrinsic stacking fault on (1 1 1)", "condition": "10×10²⁰ free holes per cm³", "series": ["The intrinsic stacking fault on (1 1 1) in zinc-blende InAs, by free carriers"], "definition": "The energy is the excess over the perfect crystal, for each unit of the fault's area. The carriers have a uniform background of opposite charge in place of dopants, in the neutral crystal's lattice. The smearing weakens their binding, and a deep level can draw only on the carriers of this short cell.", "method": "r²SCAN, with plane waves and PAW, in a periodic cell of 28 atoms with no vacuum, and one fault in its 49 Å. The stacking defines the structure, so none was searched for. The atoms and the cell relaxed along the normal, keeping the threefold symmetry. The plane waves faded out smoothly about a cutoff of 390 eV, with Gaussian smearing of 0.1 eV, and energies are taken to zero width. It was relaxed on 12×12×1 k-points, and its energy is on 23×23×2. The DFT code's search for lower electronic states ran on each final structure, and included magnetic ones. HSE06, PBEsol and LDA repeated it as single points on r²SCAN's structures, at 300, 300 and 300 eV. The structures were scaled by 0.996 for PBEsol and 0.986 for LDA, which brings the pure host to that functional's own volume. HSE06 took the coarser mesh, and its energies add r²SCAN's change from that to the finer one. There is no spin–orbit coupling, and no vibration or temperature. Neighbours are listed out to 3.23 Å, or to 1.22 times the nearest one's distance if that is more.", "known_errors": "Against measured intrinsic, I2 and single Shockley faults in 20 semiconductors, the median error was 10% (6 mJ/m²) in r²SCAN, 11% in HSE06, 18% in PBEsol and 29% in LDA. r²SCAN missed by a factor of 1.7 to 4.6 in ZnO, where it was low, and in GaN, InN, BeO, ZnS and ZnSe, where it was high. Other stackings' energies weren't checked. Cells half as long again moved 14 faults' energies by 1.2 mJ/m² (0.5%) on average, and at most by 9 (2.5%). The effect of strain or of carriers hasn't been checked against measurements.", "fault_energy_mJ_per_m2": {"r2SCAN": 28.8, "HSE06": 25.6, "PBEsol": 30.8, "LDA": 34.5}, "agreement": "The methods agree on the sign. They span 8.9, or 30% of their mean size.", "at_the_fault_r2SCAN": {"energy_for_each_cell_of_the_plane_meV": 29.1, "area_of_that_cell_ang2": 16.16, "on_the_coarser_mesh_mJ_per_m2": 29.8, "expansion_along_the_normal_ang": 0.03, "layers_by_cubic_or_hexagonal_stacking": "cccccchhcccccc", "nearest_inequivalent_atoms": [{"element": "As", "height_ang": -3.98, "stacking": "cubic", "neighbours_ang": "4 In at 2.647", "bader_charge_e": -0.8}, {"element": "In", "height_ang": -3.1, "stacking": "hexagonal", "neighbours_ang": "3 As at 2.647, 1 As at 2.653", "bader_charge_e": 0.86}, {"element": "As", "height_ang": -0.44, "stacking": "hexagonal", "neighbours_ang": "3 In at 2.648, 1 In at 2.653", "bader_charge_e": -0.81}, {"element": "In", "height_ang": 0.44, "stacking": "hexagonal", "neighbours_ang": "4 As at 2.649", "bader_charge_e": 0.86}, {"element": "As", "height_ang": 3.1, "stacking": "hexagonal", "neighbours_ang": "3 In at 2.646, 1 In at 2.652", "bader_charge_e": -0.8}, {"element": "In", "height_ang": 3.98, "stacking": "cubic", "neighbours_ang": "4 As at 2.646", "bader_charge_e": 0.86}]}, "perfect_crystal_r2SCAN": {"space_group": "F-43m (216)", "unstrained_cell_to_which_the_indices_refer": {"a_ang": 6.109, "b_ang": 6.109, "c_ang": 6.109, "alpha": 90.0, "beta": 90.0, "gamma": 90.0}, "bulk_modulus_at_fixed_shape_and_sites_GPa": 57, "unstrained_gap_eV": 0.09, "atoms": [{"element": "As", "neighbours_ang": "4 In at 2.645", "bader_charge_e": -0.8}, {"element": "In", "neighbours_ang": "4 As at 2.645", "bader_charge_e": 0.86}]}, "structure_r2SCAN": {"space_group": "P3m1 (156)", "cell_ang": [[4.32, 0.0, 0.0], [2.16, 3.741, 0.0], [0.0, 0.0, 49.41]], "atoms_ang": ["In 0.000 0.000 -0.015", "As 0.000 0.000 2.630", "In 4.320 2.494 3.512", "As 4.320 2.494 6.157", "In 2.160 1.247 7.039", "As 2.160 1.247 9.684", "In 0.000 0.000 10.567", "As 0.000 0.000 13.212", "In 4.320 2.494 14.094", "As 4.320 2.494 16.739", "In 2.160 1.247 17.621", "As 2.160 1.247 20.265", "In 0.000 0.000 21.153", "As 0.000 0.000 23.806", "In 2.160 1.247 24.695", "As 2.160 1.247 27.347", "In 0.000 0.000 28.232", "As 0.000 0.000 30.876", "In 4.320 2.494 31.758", "As 4.320 2.494 34.404", "In 2.160 1.247 35.285", "As 2.160 1.247 37.931", "In 0.000 0.000 38.813", "As 0.000 0.000 41.458", "In 4.320 2.494 42.340", "As 4.320 2.494 44.985", "In 2.160 1.247 45.867", "As 2.160 1.247 48.513"]}, "notes_on_the_results": {"doubts": ["In HSE06 the DFT code warned of excitonic_instability. That is a numerical caution on a cell with little or no gap, and not a finding."]}, "run_times": ["r²SCAN relaxation of the perfect crystal, in the DFT code (2 atoms): 10 s on 8 vCPUs (AMD EPYC).", "r²SCAN relaxation of a fault, with single points of it and of the perfect crystal, in the DFT code (28 atoms): 712 s on 16 vCPUs (Intel Xeon 6975P-C).", "HSE06 single points on r²SCAN's structures, in the DFT code (28 atoms): 1,106 s on 16 vCPUs (AMD EPYC 9755).", "PBEsol search for the perfect crystal's volume, in the DFT code (2 atoms): 4 s on 8 vCPUs (AMD EPYC).", "PBEsol single points on r²SCAN's structures, in the DFT code (28 atoms): 370 s on 16 vCPUs (Intel Xeon 6975P-C).", "LDA search for the perfect crystal's volume, in the DFT code (2 atoms): 4 s on 8 vCPUs (AMD EPYC).", "LDA single points on r²SCAN's structures, in the DFT code (28 atoms): 340 s on 16 vCPUs (Intel Xeon 6975P-C)."]}